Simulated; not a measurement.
{"formula": "ZrPtAgIn", "space_group": "F-43m", "property": "orbital make-up of the electronic states", "method": {"name": "r²SCAN, with Löwdin's projections of the states", "program": "our DFT code", "known_error": "In our tests on 61 crystals, our DFT code and VASP agreed within 0.05 eV on a centre and 1 point on a share nine times in ten, but another choice of orbitals often changes a share by 10 to 60% of itself, and typically moves a centre by 0.1 eV, or by 0.3 for an early metal's d and 0.7 for a metal's p."}, "notes": ["Our DFT code projects the states on free atoms' orbitals, made orthogonal by Löwdin's method, and our own script averages over energy, so counts and shares are approximate.", "A shell's centre is the mean energy of the middle 80% of its filled states, over all its element's atoms, and its marks are the means around their 10% and 90% points. Its count includes its share of the bonds, so a formally empty shell has one too.", "Energies are from the Fermi level, and states are counted down to −12 eV, or −17 for Zr 4d, In 5s and In 5p. A shell may have gaps between its marks, so its centre is a mean and needn't be a level. Weight in a distant band can pull a mark far out, and the centre too.", "Densities of states are of both spins, and are converged to about 5%, except beside narrow peaks and in dips. Those at the Fermi level are averaged over about 0.1 eV, so beside a steep edge they take in its tail.", "The rest of the states lies in shells that aren't named, such as most elements' outer s, or in no orbital, as between the atoms. Most metals' empty p shells aren't projected on, so their neighbours' counts and shares take in part of that weight.", "These states are calculated without spin–orbit coupling, which would split In 5p and Pt 5d."], "values": {"filled_shells": {"Zr 4d": {"electrons_per_atom": 3.1, "centre_eV": -2.54, "lower_mark_eV": -6.1, "upper_mark_eV": -0.3}, "Pt 5d": {"electrons_per_atom": 9.0, "centre_eV": -3.52, "lower_mark_eV": -4.9, "upper_mark_eV": -2.1}, "Ag 4d": {"electrons_per_atom": 9.7, "centre_eV": -5.54, "lower_mark_eV": -6.2, "upper_mark_eV": -4.0}, "In 5s": {"electrons_per_atom": 1.2, "centre_eV": -6.58, "lower_mark_eV": -8.4, "upper_mark_eV": -2.1}, "In 5p": {"electrons_per_atom": 2.6, "centre_eV": -3.25, "lower_mark_eV": -6.3, "upper_mark_eV": -0.6}}, "states_at_the_fermi_level_per_eV_per_atom": 0.33, "mean_states_per_eV_per_atom_in_ranges_from_the_fermi_level": {"−1.5 to 0 eV": 0.54, "−0.3 to 0 eV": 0.51, "0 to 0.3 eV": 0.21, "0 to 1.5 eV": 0.34}, "shares_at_the_fermi_level_percent": {"Zr 4d": 54, "In 5p": 17, "Pt 5d": 13, "Ag 4d": 6, "In 5s": 1, "the rest": 9}, "states_at_the_fermi_level_per_eV_per_atom_of_its_element": {"Zr 4d": 0.71, "Pt 5d": 0.18, "Ag 4d": 0.075, "In 5s": 0.011, "In 5p": 0.22}}, "structure": {"cell": {"a": 6.664}, "sites": [["Zr", "4a", 0, 0, 0], ["Pt", "4c", 0.25, 0.25, 0.25], ["Ag", "4d", 0.75, 0.75, 0.75], ["In", "4b", 0.5, 0.5, 0.5]], "relaxed_in": "r²SCAN", "starting_structure": "a calculated one from the Alexandria database"}, "ground_state": {"method": "r²SCAN", "program": "our DFT code", "energy_above_hull_meV_per_atom": 90, "magnetic_order": "none"}, "notes_on_the_results": {"notes": ["Within 1.5 eV of the Fermi level the density of states, per eV and atom and averaged over about 0.1 eV, is highest (0.94) at the upper end of that range. Within 1.5 eV of the Fermi level it is lowest (0.16) at +0.30 eV."]}, "run_times": {"this_property": ["Our DFT code, r²SCAN single point with density of states (4 atoms, 9×9×9 k-mesh, 17×17×17 k-mesh for the density of states): 23 s on 4 vCPUs (Intel Xeon)."]}}